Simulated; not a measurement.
{"formula": "Y6FeIn2", "space_group": "P-62m", "property": "magnetic moments under pressure", "method": {"name": "r²SCAN, from cells of slightly less and more volume with the shape and atoms relaxed, at 0 K", "program": "dft", "known_error": "In our tests of r²SCAN on three strongly magnetic metals, the net moment's fall with pressure was within 12% of the measured one in two of them, but three times too small in YFe₂, and in 29 crystals whose d ln m/d ln V was 1 or more, another meta-GGA found no magnetic order in half, and typically differed by a factor of two in the rest."}, "notes": ["The remaining notes are on the crystal's structure and ground state.", "r²SCAN puts the magnetic metals Cr, Fe and Co too low in energy beside many of their compounds, so one that has been made can seem unstable, most of all where that element is among its competing phases.", "r²SCAN can give a metal moments that are too large, or that the real one lacks, and can choose the wrong order."], "structure": {"cell": {"a": 8.593, "c": 3.956}, "sites": [["Y", "3f", 0.4032, 0, 0], ["Y", "3g", 0.7606, 0, 0.5], ["Fe", "1a", 0, 0, 0], ["In", "2d", "1/3", "2/3", 0.5]], "relaxed_in": "r²SCAN", "starting_structure": "a calculated one from the Alexandria database"}, "values": {"log_moment_slope_with_log_volume": 0.29, "hydrostatic_bulk_modulus_GPa": 54.3}, "ground_state": {"method": "r²SCAN", "program": "dft", "energy_above_hull_meV_per_atom": 36, "magnetic_order": "ferrimagnetic"}, "notes_on_the_results": {"notes": ["With 2% less and more volume (steps of 0.02 in ln V), and the shape and atoms relaxed, in the same magnetic order, the pressure changes by +1.13 and −1.05 GPa, which is a bulk modulus of 54.3 GPa. Each 1% of volume changes a by 0.30% and c by 0.39%.", "The integral of the spin density's size, which is 0.79 μB per atom, changes by −0.62% when squeezed and by +0.55% when stretched, so d ln m/d ln V is 0.29. The net moment changes by +0.047 and −0.051 μB per formula unit."]}, "run_times": {"this_property": ["r²SCAN relaxation in a fixed cell, 5 runs (9 atoms, 468 k-points, spin-polarised): from 30 s (1 step) to 50 s (2 steps) on 16 vCPUs (Intel Xeon), summing to 3.6 min."]}}